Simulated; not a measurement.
{"formula": "Rb2O2", "space_group": "Immm", "property": "surface energy and band edges", "of": {"face": "(1 0 1)", "termination": "Rb, with 2 O at 0.92 Å beneath it as cut"}, "method": {"name": "r²SCAN on a slab, with HSE06 for the band edges that are marked so", "program": "dft", "known_error": "In our tests on ten faces, ionisation energies were on average 0.4 eV off in HSE06 and 0.8 in r²SCAN, and up to 1.1 and 1.7 too low (MgO), and seven faces' affinities 0.3 and 0.4 eV off on average, and up to 0.9 and 1.2; the surface energy is untested."}, "notes": ["The cut breaks 16.3 Rb–O (2.81 Å) bonds per nm², for the two new faces together.", "The slab is bare and stoichiometric. A learned potential (PET-OMat) chose its cut and starting positions, from which r²SCAN relaxed it, with its middle held. A reconstruction may have been missed.", "The remaining notes are on the crystal's structure and ground state.", "The gap in r²SCAN is typically 20 to 30% too narrow, by our tests."], "caution": "Some of these results are doubtful; see the notes after them.", "structure": {"cell": {"a": 4.178, "b": 5.993, "c": 7.061}, "sites": [["Rb", "4i", 0, 0, 0.2561], ["O", "4g", 0, 0.3744, 0]], "relaxed_in": "r²SCAN", "starting_structure": "a calculated one from the Materials Project", "slab": {"atoms": 24, "thickness_A": 21.6, "surface_cell": {"a": 5.08, "b": 5.08, "gamma": 107.7}}}, "values": {"surface_energy_J_per_m2": 0.31, "ionisation_energy_eV": 1.75, "electron_affinity_eV": -0.51, "ionisation_energy_hse06_eV": 2.56, "electron_affinity_hse06_eV": -0.84, "tensile_surface_stress_averaged_over_directions_N_per_m": 0.6, "outer_atoms_move_out_from_slab_middle_A": {"Rb": -0.05}}, "ground_state": {"method": "r²SCAN", "program": "dft", "energy_above_hull_meV_per_atom": 0, "magnetic_order": "none"}, "notes_on_the_results": {"notes": ["Those differ slightly, which adds to the error of any difference between the runs, and can by itself fail a check.", "The ionisation energy lies outside the usual range, so it may be wrong.", "The slab's lowest empty level lies 0.8 eV below the crystal's conduction band. It isn't counted as a state of the face, since it is bound by under 0.7 eV, if at all, and so probably spreads into the vacuum."]}, "run_times": {"this_property": ["The learned potential PET-OMat, first guess at the structure, which DFT may not use (4 atoms): 9 s on 4 vCPUs (AMD EPYC).", "The learned potential PET-OMat, screening and relaxations of candidate slabs, 3 runs (at most 128 atoms): from 19 s (1 face) to 2.0 min (12 faces) on 16 vCPUs, summing to 2.6 min.", "r²SCAN relaxation in a fixed cell, 2 runs (cell with vacuum): 16 s (12 atoms, 16 k-points, 4 steps) and 24 s (16 atoms, 12 k-points, 5 steps) on 4 vCPUs (AMD EPYC).", "r²SCAN relaxation in a fixed cell, 5 runs (cell with vacuum): from 7 s (16 atoms, 16 k-points, 4 steps) to 21 s (24 atoms, 63 k-points, 4 steps) on 16 vCPUs (AMD EPYC), summing to 62 s.", "r²SCAN single point, 9 runs: from 6 s (4 atoms, 150 k-points) to 50 s (4 atoms, 2,470 k-points) on 4 vCPUs (AMD EPYC), summing to 2.3 min.", "r²SCAN single point with band energies, 2 runs (cell with vacuum): 16 s (20 atoms, 25 k-points, bands at 43 k-points) and 16 s (24 atoms, 16 k-points, bands at 24 k-points) on 16 vCPUs (AMD EPYC).", "r²SCAN single point with band energies, 2 runs (4 atoms, bands at 1 k-point): 4 s (75 k-points) and 5 s (144 k-points) on 4 vCPUs (AMD EPYC).", "HSE06 single point with band energies (4 atoms, 144 k-points, bands at 1 k-point): 8 s on 16 vCPUs (AMD EPYC).", "HSE06 single point, 2 runs (9 k-points, cell with vacuum): 11 s (12 atoms) and 16 s (16 atoms) on 16 vCPUs (AMD EPYC).", "r²SCAN single point, 2 runs (130 k-points, cell with vacuum): 35 s (16 atoms) and 67 s (24 atoms) on 16 vCPUs (AMD EPYC).", "r²SCAN single point with band energies (24 atoms, 130 k-points, bands at 33 k-points, cell with vacuum): 72 s on 16 vCPUs (AMD EPYC).", "Together these used 2.3 vCPU-hours.", "These runs were for 3 cuts of its faces together."]}}